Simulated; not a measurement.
{"formula": "BaCuO2", "space_group": "Cmcm", "property": "magnetic ordering temperature, exchange couplings and magnons", "method": {"name": "r²SCAN fit to collinear orders' energies, with a classical Monte Carlo", "program": "The DFT code and UppASD 6.0.2", "known_error": "Our tests had too few crystals with such spins to give its error."}, "notes": ["The couplings are from the energies of collinear orders, with the relaxed crystal held. 22 runs were made, in cells of up to 32 atoms. The k-meshes have 24 to 72 points.", "This fit gave KCuF₃ five times its measured temperature, so with spins on Cu its temperatures may be far too high.", "The Curie–Weiss temperature is much rougher than an ordering temperature, and can have the wrong sign where couplings compete.", "A coupling's neighbours are the number of such pairs that an atom of its first site has, on average.", "With the same couplings, quantum spins S would have mean-field and Curie–Weiss temperatures (S + 1)/S times as large as these classical ones.", "The remaining notes are on the crystal's structure and ground state.", "r²SCAN can choose the wrong magnetic order, or give one to a crystal that really has none."], "caution": "Some of these results are doubtful; see the notes after them.", "structure": {"cell": {"a": 5.884, "b": 9.268, "c": 4.752}, "sites": [["Ba", "4c", 0, 0.3487, 0.25], ["Cu", "4a", 0, 0, 0], ["O", "8g", 0.2247, 0.0891, 0.25]], "relaxed_in": "r²SCAN", "starting_structure": "a calculated one from the Alexandria database"}, "values": {"neel_temperature_K": 33, "mean_field_temperature_K": 88, "curie_weiss_temperature_K": 46, "model_keeps_the_order": true, "magnon_bandwidth_meV": 80, "fastest_magnon_speed_km_per_s": 9.7, "mean_spins_with_what_they_induce_μB": {"Cu": 1.0}, "chief_couplings": [{"pair": "Cu–Cu", "distance_Å": 2.38, "neighbours": 2, "spins": "parallel", "J_meV": 8.7}, {"pair": "Cu–Cu", "distance_Å": 5.88, "neighbours": 2, "spins": "opposed", "J_meV": -1.4}, {"pair": "Cu–Cu", "distance_Å": 6.35, "neighbours": 4, "spins": "opposed", "J_meV": -0.7}]}, "ground_state": {"method": "r²SCAN", "program": "dft", "energy_above_hull_meV_per_atom": 21, "magnetic_order": "antiferromagnetic"}, "notes_on_the_results": {"notes": ["They are fitted to E = −Σ J e·e over pairs of unit vectors, so a positive J favours parallel spins. There are 7 couplings, out to 7.1 Å, which take in those of longer bonds. Of the couplings, 4 are too small to tell from none, and taken as none. The fit misses the energies by 0.56 meV per spin, where those energies span 21 meV per spin. So large a misfit could hide weak couplings that matter, so the results are rough.", "All of one atom's couplings add up to: Cu +22.8 meV. In such a sum each counts as positive where it favours this order. In the model, parallel spins lie 5.4 meV per spin above this order, with the structure held.", "In the model this order is stable against every small turn, so no spiral, canting or other order lies lower.", "In one direction its order has next to no stiffness, since its layers or chains are hardly coupled or since couplings cancel, and a lone layer or chain of such spins never quite orders. So the Monte Carlo's figure is only an estimate: the temperature at which the order spreads across the finite sample that was simulated, or across one of its layers. Whether and where the real crystal orders would depend on its anisotropy and on quantum fluctuations, which are left out.", "The magnons are from linear spin-wave theory without anisotropy. The long waves' speed in the slowest direction couldn't be settled.", "The remaining notes are on the crystal's structure and ground state.", "The crystal lies 21 meV per atom above another structure of this formula, one from the Materials Project in space group Cmcm too but with its atoms arranged differently.", "Without a U, the gap in r²SCAN of a compound with moments on an open d shell can be several times too narrow."]}, "run_times": {"this_property": ["r²SCAN single point, 14 runs (spin-polarised): from 8 s (8 atoms, 72 k-points) to 21 s (16 atoms, 40 k-points) on 4 vCPUs (AMD EPYC), summing to 3.5 min.", "r²SCAN single point, 8 runs (32 atoms, 24 k-points, spin-polarised): 10 to 22 s each on 16 vCPUs (AMD EPYC), summing to 2.0 min.", "UppASD, classical Heisenberg Monte Carlo temperature scan with the model's ground state and spin waves (4 spins and 16 couplings per cell, supercells of some thousands of spins): 40 s on 16 vCPUs (AMD EPYC).", "Together these used 56 vCPU-minutes."]}}